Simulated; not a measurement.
{"formula": "Pd3Ag5Au2", "space_group": "P-1", "property": "Bader charges", "method": {"name": "r²SCAN, with Bader's analysis of the density", "program": "our DFT code", "known_error": "In our tests on over 100 crystals, our DFT code's and VASP's mean charges of an element differed by 0.01 e in the median, and by about 0.3 e at most, in perchlorates, where our DFT code's match a calculation with all the electrons."}, "notes": ["Sites are numbered by element in the order of the structure's list, and are given only where an element's atoms differ by 0.05 e or more.", "A Bader charge is not an oxidation state: in a salt it's usually smaller, and in an alloy it also counts how the atoms share the space.", "Our own script averages the atoms' charges, and gives any maximum of the density on a bond between two like atoms of a non-metal or metalloid to those atoms.", "Electrons between the atoms, as in an electride, count as an atom's unless the density has a maximum there.", "The values leave out spin–orbit coupling."], "values": {"mean_charges_e": {"Pd": -0.1, "Ag": 0.15, "Au": -0.23}, "charges_of_unlike_sites_e": {"Pd1": -0.12, "Pd2": -0.12, "Pd3": -0.05}, "mean_basin_volumes_Å3": {"Pd": 16.4, "Ag": 15.8, "Au": 18.5}}, "structure": {"cell": {"a": 7.556, "b": 7.559, "c": 7.554, "alpha": 106.38, "beta": 115.07, "gamma": 106.94}, "sites": [["Pd", "2i", 0.0214, 0.4474, 0.1725], ["Pd", "2i", 0.2248, 0.049, 0.5751], ["Pd", "2i", 0.4277, 0.6526, 0.977], ["Ag", "2i", 0.0756, 0.3501, 0.5286], ["Ag", "2i", 0.1256, 0.2522, 0.8731], ["Ag", "2i", 0.174, 0.151, 0.2273], ["Ag", "2i", 0.3228, 0.8471, 0.2727], ["Ag", "2i", 0.3729, 0.7473, 0.6214], ["Au", "2i", 0.2744, 0.9479, 0.922], ["Au", "2i", 0.4735, 0.5507, 0.3196]], "relaxed_in": "r²SCAN", "starting_structure": "a calculated one from the Alexandria database"}, "ground_state": {"method": "r²SCAN", "program": "our DFT code", "energy_above_hull_meV_per_atom": 9, "magnetic_order": "none"}, "run_times": {"this_property": ["Our DFT code, r²SCAN single point with Bader charges (20 atoms, 294 k-points): 1.9 min on 16 vCPUs (Intel Xeon)."]}}